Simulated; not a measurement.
{"molecule": "Se(OH)(OMe)", "what": "The cross section and rate for the ionisation of hydroxo(methoxo)selenium by electrons, with its polarisability, in the gas", "formula": "CH4O2Se", "ligands": {"OH": "hydroxo", "OMe": "methoxo"}, "about": "Each species is calculated as one molecule in vacuum, in its lowest form found. Molecules are chosen to fill series, and some have never been made.", "series": ["The ions of M(OH)(OMe), in the gas", "The ions of Se(OMe)X, in the gas", "The ions of Se(OH)X, in the gas", "The ions of Se(OH)₂₋ₙ(OMe)ₙ, in the gas"], "method": {"structure": "The lowest form found of the neutral, a singlet, from starts that the learned potential OrbMol-v2 proposed. It was relaxed in ωB97X-D3(BJ), in PySCF.", "cross_section": "The binary-encounter-Bethe (BEB) model of Kim and Rudd (Phys. Rev. A 50, 3954), a formula with no fitted constant, on the binding and kinetic energies of Hartree–Fock orbitals from PySCF 2.15.1. Those are in def2-TZVP. The level with the largest share (95%) of the orbital that ωB97X-D3(BJ)'s ion lacks is moved to ωB97M-V's vertical ionisation energy, as is any that lies above that, and the others keep Hartree–Fock's energies, which are often too deep. The rates depend strongly on those levels, so they're rougher than the peak. It's the total over all the ions that a collision gives, but leaves out excitation followed by autoionisation. Orbitals of like energies are listed together. Atoms beyond Ne have that basis uncontracted, and SBKJC core potentials, after Huo and Kim (Chem. Phys. Lett. 319, 576). Ionisation from those cores is left out.", "on_G₀W₀'s_levels": "The same sum, on ωB97X-D3(BJ)'s orbitals in that basis, with their binding energies from PySCF's G₀W₀ (density-fitted, by analytic continuation), and with no level moved. Each estimates a band of the photoelectron spectrum, without spin–orbit coupling, though beyond about 20 eV a real band often breaks up into satellites. Levels that DFT puts deeper than 40 eV only keep DFT's energies, and are marked so. A level's make-up is Löwdin's, in the free atoms' orbitals.", "dipole_and_polarisability": "ωB97M-V without its VV10 term, in PySCF, with all electrons in x2c-TZVPPall and diffuse functions. The polarisability is the electronic part alone, from the dipole in small static fields."}, "checks_against_measurements": ["On 13 measured peak cross sections of main-group molecules (etchants, CO2 and halides of Si, Ga, Ge and Sn), BEB on Hartree–Fock's levels is off by a mean of 1.54 Å² (20.6%), and it misses the limits that were set beforehand (20% in values, 50% in their differences, and 85% of those with the right sign). Its mean signed error is -9.8%, and its largest is 3.71 Å². Its differences between related molecules are 38% off, and 10 of the 11 that are clearly not zero have the right sign. On those 13, BEB on G₀W₀'s levels is off by 22.7%, and misses the limits too. On 7 more (alcohols, oxides of nitrogen and C2H2), which are too few to judge, the two are off by 12.5% and 20.6%, or 16.1% and 19.5% with a rough value for SiMe4.", "The rates, and the cross sections away from the peak, aren't checked.", "On 240 measured photoelectron bands up to 20 eV, of 50 small closed-shell molecules with no metal (matched in order), G₀W₀ is off by a mean of 0.24 eV (1.6%) and at most 1.0 eV, which passes the limit of 3% that was set beforehand. On 58 measured first bands of closed shells, many with heavy atoms, G₀W₀ is off by a mean of 0.15 eV (1.3%) and at most 0.5 eV, which passes the limit of 3% that was set beforehand. Radicals' aren't checked.", "On 16 measured polarisabilities (of hydrides, halides, three metallocenes and OsO4), ωB97M-V is off by a mean of 0.31 Å³ (3.6%), which passes the limit of 6% that was set beforehand, as do its trends. It had no case like this one, so this counts as unchecked."], "vertical_ionisation_energy_eV": {"ωB97M-V": 8.92, "PBE0-D3(BJ)": 8.82, "r²SCAN-D4": 8.72, "B2GP-PLYP-D3(BJ)": 8.86, "CCSD(T)": 8.94}, "Hartree–Fock_orbitals_[binding_eV,kinetic_eV,electrons]": [[9.3, 24.5, 2, "moved to the ionisation energy"], [12.5, 51.5, 2], [12.9, 51.7, 2], [14.6, 46.8, 2], [15.0, 45.5, 2], [16.6, 51.8, 2], [17.4, 37.2, 4], [18.7, 47.4, 2], [23.6, 36.0, 2], [26.1, 34.7, 2], [36.6, 71.9, 2], [37.6, 63.8, 2], [306.9, 436.0, 2], [560.2, 794.5, 4]], "BEB_cross_section_Å²": {"10 eV": 0.221, "12 eV": 0.632, "15 eV": 1.43, "20 eV": 3.25, "30 eV": 6.22, "50 eV": 8.86, "70 eV": 9.57, "100 eV": 9.48, "200 eV": 7.72, "500 eV": 4.63, "1000 eV": 2.83}, "its_peak": {"eV": 80, "Å²": 9.63}, "BEB_rate_coefficient_for_Maxwellian_electrons_m³_per_s": {"kT = 2 eV": {"value": 3.2e-16, "with_the_methods'_highest_and_lowest_ionisation_energies": [3.1e-16, 3.6e-16]}, "kT = 3 eV": {"value": 2.2e-15, "with_the_methods'_highest_and_lowest_ionisation_energies": [2.1e-15, 2.3e-15]}, "kT = 5 eV": {"value": 1.3e-14, "with_the_methods'_highest_and_lowest_ionisation_energies": [1.3e-14, 1.3e-14]}, "kT = 10 eV": {"value": 6.4e-14, "with_the_methods'_highest_and_lowest_ionisation_energies": [6.4e-14, 6.5e-14]}}, "on_G₀W₀'s_levels": {"G₀W₀_levels_[binding_eV,kinetic_eV,electrons,make-up]": [[8.9, 27.1, 2, "84% Se 4p"], [11.1, 57.9, 2, "75% O 2p"], [11.7, 55.6, 2, "73% O 2p"], [13.1, 49.6, 2, "60% O 2p"], [13.8, 43.2, 2, "50% O 2p, 22% Se 4p"], [15.2, 51.6, 2, "56% O 2p"], [16.0, 35.0, 4, "36% C 2p, 32% O 2p"], [17.3, 47.2, 2, "59% O 2p"], [21.4, 39.9, 2, "24% Se 4s, 21% H 1s"], [23.3, 33.9, 2, "33% Se 4s, 26% O 2p"], [31.2, 72.2, 2, "72% O 2s"], [32.1, 62.1, 2, "63% O 2s"], [280.8, 435.6, 2, "99% C 1s", "DFT's"], [523.7, 793.9, 4, "100% O 1s", "DFT's"]], "BEB_cross_section_Å²": {"10 eV": 0.202, "12 eV": 0.664, "15 eV": 1.72, "20 eV": 3.93, "30 eV": 7.25, "50 eV": 10.1, "70 eV": 10.8, "100 eV": 10.6, "200 eV": 8.6, "500 eV": 5.12, "1000 eV": 3.12}, "its_peak": {"eV": 78, "Å²": 10.9}, "BEB_rate_coefficient_for_Maxwellian_electrons_m³_per_s": {"kT = 2 eV": 3.5e-16, "kT = 3 eV": 2.5e-15, "kT = 5 eV": 1.5e-14, "kT = 10 eV": 7.5e-14}, "agreement": "Its first level, at 8.95 eV, is within 1% of ωB97M-V's vertical ionisation energy. Its peak is 13% above that on Hartree–Fock's levels, and its rate at kT = 3 eV is 15% above theirs."}, "in_ωB97M-V": {"dipole_moment_D": 0.28, "mean_polarisability_Å³": 7.6}, "atoms_in_ωB97X-D3(BJ)_Å": "Se 0.000 0.000 0.000; O -0.199 1.753 -0.265; H 0.491 2.041 -0.873; C 0.816 0.368 2.553; O 1.261 0.012 1.242; H 1.683 0.280 3.209; H 0.024 -0.306 2.893; H 0.449 1.398 2.569", "run_times": ["ωB97X-D3(BJ) relaxations of a neutral species, with its vibrations, and its single points in four functionals and with spin–orbit coupling, and its ions at that structure, its Hartree–Fock orbitals and its dipole in small fields, in PySCF (8 atoms): 335 s on 4 vCPUs (AMD EPYC).", "ωB97X-D3(BJ) single points of a neutral and its cation, with the neutral's Hartree–Fock orbitals and G0W0 levels, in PySCF (8 atoms): 56 s on 4 vCPUs (Intel Xeon)."]}